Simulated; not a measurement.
{"property": "capture of carriers at a defect's level", "host": "monoclinic HfO₂", "formula": "HfO2", "space_group": "P2_1/c", "defect": "Y on a site of Hf next to Zr on a site of Hf", "symbol": "Y_Hf–Zr_Hf", "level": "(0/-1)", "series": ["Capture at the levels of Y_Hf–Zr_Hf in monoclinic HfO₂", "Capture at the (0/-1) level of Y_Hf in monoclinic HfO₂, alone and with a neighbouring defect", "Capture at the (0/-1) level of Zr_Hf in monoclinic HfO₂, alone and with a neighbouring defect"], "method": "Every value is calculated by DFT, and not measured, in our plane-wave PAW DFT code. Each is under its method's name: the screened hybrid HSE06; DD-r²SCAN, which is r²SCAN with a share of 1/ε∞ = 0.22 of unscreened exact exchange; the middle-range hybrid HISS; or plain r²SCAN, whose gap is too narrow. The cell has 144 sites, on r²SCAN's lattice, with one mean-value k-point and smooth cutoffs centred on 510 eV (HSE06 and HISS) and 540 eV (DD-r²SCAN and r²SCAN). Each charge's start came from a search of many sites, shapes and spins in r²SCAN and HSE06, on an earlier build. HSE06 relaxed those starts. To find two states that a downhill path joins, one charge's structure is then given the other charge and relaxed. Each method relaxed both states at those spins, and followed each along the line through the minima, with closed shells kept unpolarised. Lower electronic states were searched for at both minima's structures, and not at the other points. The points take a looser SCF tolerance than the default, which moved a test's energy by under 0.2 meV. Where the carrier leaves its orbital on the defect, the difference of the two curves is extended as a straight line. Levels have Kumagai and Oba's correction (Phys. Rev. B 89, 195205), and count from that method's own band edges. The ions beyond the cell are added, as a second vibration that a point charge displaces, to the relaxation energies, Huang–Rhys factors, light, barriers and cross-sections. Cross-sections follow Alkauskas, Yan and Van de Walle (Phys. Rev. B 90, 075202), on each method's anharmonic curves. All take HSE06's electron–phonon coupling with the bands within 26 meV of the edge, uncorrected for the cell's charge, and a point charge's Sommerfeld factor at HSE06's harmonic mean mass. That analysis is by our own code. There is no spin–orbit coupling, dispersion term, vibrational entropy or narrowing of the gap by vibrations.", "lab_check": {"result": "This kind missed most of the marks that were set before it was compared with measurements. Only its levels passed. The figures are HSE06's, mostly for Si, Ge and GaN, and no gate oxide or silicon nitride was checked.", "levels": "Passed in HSE06 and DD-r²SCAN, and missed in the other two. 55 of 57 were found, and missed by 0.13 eV on average (10% of the gap), and by up to 0.67. DD-r²SCAN's missed by 0.13, HISS's by 0.18 and r²SCAN's by 0.28. Differences within a host missed by 0.14 eV, which is 90% of their mean size, though those over 0.2 eV had the right sign in 93% of pairs. The only three in oxides (Ga₂O₃ and ZnO) were all about 0.4 eV too shallow (34 to 71% of their depth). HSE06's gaps of GaN and AlN are 8% too narrow, and the other hybrids' 5 to 16% too wide. Oxides' gaps may be further off.", "relaxation_energies": "Missed. 20 were too large by 0.17 eV on average (53% of the measured mean), as an offset and not a factor, and the other hybrids' were larger still. In GaN about 0.07 eV of that comes from how the measured ones are defined. Changes within a host were good to 28%, and those over 0.1 eV had the right sign in 96% of pairs. Ten phonon energies were 37% too low, largely as they leave out the ions beyond the cell.", "light": "Missed. All 16 energies were too low, by 0.45 eV on average (17%; DD-r²SCAN's missed by 12% and HISS's by 11%) and by up to 1.3 in ZnO, though changes over 0.2 eV within a host all had the right sign. Ten widths in GaN were within 11% on average, but their order was unreliable.", "cross_sections": "Missed badly. 30 of 44 got a value. The 16 that release under three times their relaxation energy were off by a median factor of 10, and by up to 10⁵. The other 14 were off by a median factor of about 6,000, and by up to 10¹⁰ or more, nearly all too low, as were all 7 at attractive centres.", "barriers": "Missed. The cross-sections' own had a value for only 11, which missed by 0.02 eV on average, or as much as their size. Of the 16 classical barriers on the curves, 8 were under 0.1 eV, and the rest were 0.12 to 2.3 eV. So a high barrier or a small cross-section here doesn't show that the real capture is slow."}, "known_error": "A random sample, of 69 levels of 25 defects, was repeated in HSE06 in a cell about twice as large, at one k-point. In gaps over 2 eV the levels moved by 0.3% of the gap on average, the relaxation energies by 1.5% of their mean and the barriers by 5% of theirs. In narrower gaps those were 1.3%, 7% and 27%, the last mostly in a few cases. Cross-sections typically moved under twofold, but at worst by over 10⁵ (in Ge). By the later, fuller set of those repeats, about one in nine distances between the minima, and one in seven Huang–Rhys factors, moved by 10% or more. Searching 26 crossings in all coordinates changed their barriers by about 20% of their mean, and lowered 5 by over 0.1 eV. In a small cell, VASP's HSE06 repeated 172 sums of the two relaxation energies to 0.3% of their mean in the wider gaps, and to 0.5% in the narrower. In one more it ended in another electronic state, and was 55% higher. A barrier that rests on an extended curve is rough. Searching 61 defects again, with three times the random moves, found a lower state at 7 of their 183 stable charges (4%).", "definitions": "Q is the mass-weighted distance along the straight line from the higher charge's minimum (x = 0) to the lower's (x = 1). A charge's relaxation energy is its energy at the other's structure above its own minimum. Its phonon energy is from the cell's curvature along Q about that minimum, and its Huang–Rhys factor counts the phonons in its relaxation. A barrier on the curves is the least classical energy at which the two states meet, with the carrier at its band's edge. Tunnelling or a crossing off the line can make a real activation energy far lower, and a repulsive centre's field adds to it. Marcus's is (released − λ)²/4λ, for the mean relaxation energy λ, where the two are within twofold. A capture is inverted if it releases more than the final charge's relaxation energy. Light's energies are vertical ones, between the level and that band's edge. They're given where they lie in the gap and both charges keep the carrier on the defect, and don't show that it glows. A width is at half height, for a Gaussian. It takes one vibration along the line for all those in the cell, and so is narrower than they would give wherever soft and stiff ones both take part. A cross-section is for direct capture by many phonons alone, into one final structure, and is the coefficient over √(3kT/m), with the density-of-states mass. It leaves out capture through excited or hydrogen-like states, other vibrations, Auger capture and light, so a real one can be far larger. The carrier is taken to be in its band, though many oxides trap holes by themselves. A host's atom between the sites, with an empty site beside it, has sometimes just swung aside by about 1 Å, with its bonds whole. A small v is a vacancy.", "notes_with_values_in_HSE06_unless_they_name_another_method": ["In this host HSE06 traps a hole with no defect, about 0.11 eV from its band's edge. So a defect binds one only by as much as its level is deeper than that.", "Some of these results are doubtful; see the notes after them."], "band_gap_eV": {"HSE06": 5.72, "DD-r²SCAN": 6.58, "HISS": 6.58, "r²SCAN": 4.59}, "level_above_valence_band_eV": {"HSE06": 0.48, "DD-r²SCAN": 0.96, "HISS": 1.0}, "distance_between_the_minima_u½Å": {"HSE06": 3.3, "DD-r²SCAN": 3.51, "HISS": 3.63}, "longest_move_of_an_atom_Å": {"HSE06": 0.16, "DD-r²SCAN": 0.17, "HISS": 0.18}, "part_of_each_relaxation_energy_from_ions_beyond_the_cell_eV": 0.28, "states": [{"charge": 0, "net_spin_μB": 1, "structure_in_HSE06": "One Y lies on a 7-fold site of Hf, with 7 O at 2.16 to 2.37 Å. One Zr lies on a 7-fold site of Hf, with 7 O at 1.99 to 2.26 Å. Those two atoms are 3.95 Å apart.", "relaxation_is_a_rough_one_from_an_extended_curve_in": "HSE06, DD-r²SCAN and HISS", "relaxation_energy_eV": {"HSE06": 0.98, "DD-r²SCAN": 1.21, "HISS": 1.33}, "phonon_energy_meV": {"HSE06": 24, "DD-r²SCAN": 26, "HISS": 26}, "Huang_Rhys_factor": {"HSE06": 32.0, "DD-r²SCAN": 40.0, "HISS": 43.0}}, {"charge": -1, "net_spin_μB": 0, "structure_in_HSE06": "One Y lies on a 7-fold site of Hf, with 7 O at 2.16 to 2.35 Å. One Zr lies on a 7-fold site of Hf, with 7 O at 1.98 to 2.27 Å. Those two atoms are 3.94 Å apart.", "relaxation_energy_eV": {"HSE06": 1.27, "DD-r²SCAN": 1.38, "HISS": 1.47}, "phonon_energy_meV": {"HSE06": 28, "DD-r²SCAN": 28, "HISS": 29}, "Huang_Rhys_factor": {"HSE06": 38.0, "DD-r²SCAN": 42.0, "HISS": 45.0}}], "electron_capture": {"reaction": "Y_Hf–Zr_Hf(0) + e⁻ → Y_Hf–Zr_Hf(-1)", "centre": "neutral", "energy_released_eV": {"HSE06": 5.24, "DD-r²SCAN": 5.62, "HISS": 5.57}, "barrier_on_the_curves_eV": {"HSE06": "over 2.5", "DD-r²SCAN": "over 2.5", "HISS": "over 2.5"}, "Marcus's_barrier_eV": {"HSE06": "over 2.5", "DD-r²SCAN": "over 2.5", "HISS": "over 2.5"}, "emitted_light_eV": {"HSE06": 3.97, "DD-r²SCAN": 4.24, "HISS": 4.11}, "its_width_at_0_K_eV": {"HSE06": 0.54, "DD-r²SCAN": 0.54, "HISS": 0.55}, "doubts_on_the_cross_section": "In HSE06 the capture releases over three times its relaxation energy, where one vibration gives far too little, and other routes usually take over.", "direct_multiphonon_cross_section_at_300_K_cm²": {"HSE06": "under 1e-24", "DD-r²SCAN": "under 1e-24", "HISS": "under 1e-24"}, "in_HSE06": {"coupling_eV_per_u½Å": 0.0073, "coupling_taken_at": "Y_Hf–Zr_Hf(0)", "Sommerfeld_factor_at_300_K": 1.0}}, "hole_capture": {"reaction": "Y_Hf–Zr_Hf(-1) + h⁺ → Y_Hf–Zr_Hf(0)", "centre": "attractive", "energy_released_eV": {"HSE06": 0.48, "DD-r²SCAN": 0.96, "HISS": 1.0}, "barrier_rests_on_an_extended_curve_in": "HSE06, DD-r²SCAN and HISS", "barrier_on_the_curves_eV": {"HSE06": 0.07, "DD-r²SCAN": 0.01, "HISS": 0.02}, "Marcus's_barrier_eV": {"HSE06": 0.09, "DD-r²SCAN": 0.02, "HISS": 0.03}, "absorbed_light_that_frees_the_carrier_eV": {"HSE06": 1.75, "DD-r²SCAN": 2.34, "HISS": 2.47}, "doubts_on_the_cross_section": "A value over 1.4e-14 cm² passes what s-wave scattering allows at 300 K, so it only shows that the capture is very fast.", "direct_multiphonon_cross_section_at_300_K_cm²": {"HSE06": 2.1e-13, "DD-r²SCAN": 1.7e-12, "HISS": 1.3e-12}, "its_range_among_the_hybrids_in_decades": 0.9, "in_HSE06": {"coupling_eV_per_u½Å": 0.067, "coupling_taken_at": "Y_Hf–Zr_Hf(0)", "Sommerfeld_factor_at_300_K": 15.0, "coefficient_at_300_K_cm³_per_s": 1.4e-06, "cross_section_cm²": {"150 K": 1.9e-13, "450 K": 2.1e-13}, "its_activation_energy_near_300_K_eV": 0.0}}, "agreement_between_methods": {"the_level_lies": {"in the gap's lower half": "HSE06, DD-r²SCAN and HISS"}, "the_lower_barrier_on_the_curves_is": {"the hole's": "HSE06, DD-r²SCAN and HISS"}, "the_electron's_capture_is": {"inverted": "HSE06, DD-r²SCAN and HISS"}, "the_hole's_capture_is": {"not inverted": "HSE06, DD-r²SCAN and HISS"}, "range_of_λ_among_the_hybrids_as_percent_of_its_mean": 22}, "atoms_in_HSE06": {"orbital_that_takes_the_carrier": "By Löwdin's projections at x = 0.5 and one k-point, which can make like atoms differ, it has 52% on O13 (mostly p), 10% on O15 (mostly p) and 8% on O14 (mostly p), and 7% on the half of the atoms that is furthest from the defect.", "bonds_and_near_distances_that_change_most_Å_from_0_to_-1": ["Hf2–O13 2.155 → 2.008", "O19–Hf2 2.120 → 2.250", "Hf1–O13 2.145 → 2.028", "O13–Y1 2.371 → 2.264", "Hf1–O16 2.110 → 2.212", "Hf1–O18 2.154 → 2.236"], "columns": "atom | place at x = 0, in Å from the defect's middle | move to x = 1, in Å | moments at x = 0 and 1, in μB | Bader charges likewise", "nearest_atoms": ["Y1 | -1.44 -1.33 0.20 | -0.01 0.03 0.04 | 0.01 0.00 | 2.26 2.26", "Zr1 | 1.44 1.33 -0.20 | 0.00 0.00 0.00 | 0.00 0.00 | 2.72 2.72", "O1 | -0.26 0.34 -0.47 | 0.01 0.00 -0.04 | 0.02 0.00 | -1.35 -1.35", "O2 | 0.29 2.88 0.51 | 0.00 -0.01 0.01 | 0.00 0.00 | -1.35 -1.36", "O3 | 0.72 1.98 -2.11 | 0.00 0.01 -0.01 | 0.00 0.00 | -1.35 -1.36", "O4 | 0.40 -2.40 0.61 | -0.01 0.02 -0.03 | 0.00 0.00 | -1.37 -1.37", "O5 | 3.03 2.45 -1.18 | 0.00 0.00 0.00 | 0.00 0.00 | -1.41 -1.41", "O6 | 2.10 -0.17 1.24 | 0.01 0.02 -0.01 | 0.01 0.00 | -1.40 -1.41", "O7 | -2.17 -2.83 -1.25 | 0.00 0.01 0.01 | 0.00 0.00 | -1.41 -1.42", "O8 | 2.59 2.36 1.45 | 0.00 0.01 0.01 | 0.00 0.00 | -1.41 -1.41", "O9 | 2.54 -0.23 -1.39 | 0.00 -0.01 0.00 | 0.00 0.00 | -1.41 -1.41", "O10 | -3.03 -0.10 1.32 | -0.06 0.00 -0.03 | 0.01 0.00 | -1.42 -1.42", "O11 | -2.59 -2.87 1.48 | -0.02 -0.02 0.00 | 0.01 0.00 | -1.41 -1.41", "O12 | -2.63 -0.19 -1.44 | 0.00 0.01 -0.01 | 0.00 0.00 | -1.41 -1.42", "O13 | -0.59 -0.55 2.27 | -0.07 -0.04 -0.03 | 0.74 0.00 | -0.88 -1.37", "Hf1 | 1.16 -1.77 2.44 | -0.14 0.07 -0.01 | 0.00 0.00 | 2.75 2.76", "Hf2 | -1.99 0.96 2.91 | 0.10 -0.09 -0.04 | 0.00 0.00 | 2.76 2.76", "O14 | -0.20 -3.12 3.16 | 0.03 -0.10 -0.01 | 0.06 0.00 | -1.34 -1.36", "O15 | -0.16 1.89 3.07 | -0.01 0.10 0.08 | 0.09 0.00 | -1.32 -1.36", "O16 | 2.69 -2.85 1.47 | -0.03 0.02 0.00 | 0.00 0.00 | -1.40 -1.41", "O17 | -1.17 0.26 4.77 | 0.01 0.01 0.03 | 0.01 0.00 | -1.35 -1.36", "O18 | 2.17 -2.77 4.06 | -0.03 0.03 0.00 | 0.00 0.00 | -1.41 -1.41", "O19 | -2.97 2.44 4.07 | 0.00 0.00 0.00 | 0.00 0.00 | -1.41 -1.41"]}, "curves_in_HSE06": {"columns": "x | Q in u½Å | the cell's energy in eV above its own minimum, of Y_Hf–Zr_Hf(0) | of Y_Hf–Zr_Hf(-1). Brackets mark a point that the curve leaves out, as one charge's electrons are changing their state there or before it, and a dash one that wasn't obtained.", "points": ["-1.71 | -5.64 | 2.607 | 6.816", "-1.27 | -4.18 | 1.406 | 4.826", "-0.84 | -2.78 | 0.609 | 3.232", "-0.44 | -1.46 | 0.162 | 2.006", "0.00 | 0.00 | 0.000 | 0.984", "0.25 | 0.83 | 0.046 | 0.560", "0.50 | 1.65 | 0.167 | 0.252", "0.75 | 2.48 | (0.294) | 0.064", "1.00 | 3.30 | (0.341) | 0.000", "1.37 | 4.53 | (0.493) | 0.147", "1.75 | 5.77 | (0.933) | 0.610", "2.12 | 7.00 | (1.706) | 1.412", "2.50 | 8.26 | (2.876) | 2.614"]}, "host_crystal": {"primitive_cell_Å": ["5.1136 0.0000 -0.0068", "0.0000 5.1816 0.0000", "-0.8647 0.0000 5.2237"], "supercell_matrix": [[-1, 2, -1], [1, 2, 1], [2, -1, -1]], "nearest_image_Å": 12.4, "means_over_directions_in_r²SCAN": {"optical_permittivity": 4.55, "static_permittivity": 17.6, "mean_longitudinal_optical_phonon_meV": 83}, "masses_of_one_band_and_valley_in_HSE06": {"electron": {"density_of_states": 1.6, "harmonic_mean": 1.3}, "hole": {"density_of_states": 3.1, "harmonic_mean": 2.7}}}, "notes_on_the_results": {"notes_with_values_in_HSE06_unless_they_name_another_method": ["In DD-r²SCAN the carrier changes its orbital on the defect between the minima. The curves keep to one orbital, so barriers beyond that change are less sure.", "In r²SCAN a carrier spread over the cell on relaxing, so there are no values.", "With no defect, this host traps two holes in HSE06 as an O–O bond, and this level is little deeper than that, if at all. "]}, "run_times": ["HSE06 relaxation and search for lower electronic states in our DFT code, 3 runs (144 atoms): 30 to 47 s each on one H100.", "HSE06 in our DFT code: both charges' relaxations, the points of both curves, and the searches for lower electronic states (144 atoms): 274 s on one H100.", "HSE06 relaxation of the perfect supercell, and band edges in the primitive cell, in our DFT code (144 atoms): 19 s on one H200.", "HSE06 electron–phonon couplings with the band edges in our DFT code (144 atoms): 144 s on one H100.", "DD-r²SCAN in our DFT code: both charges' relaxations, the points of both curves, and the searches for lower electronic states (144 atoms): 364 s on one H100.", "DD-r²SCAN relaxation of the perfect supercell, and band edges in the primitive cell, in our DFT code (144 atoms): 17 s on one H200.", "HISS in our DFT code: both charges' relaxations, the points of both curves, and the searches for lower electronic states (144 atoms): 335 s on one H100.", "HISS relaxation of the perfect supercell, and band edges in the primitive cell, in our DFT code (144 atoms): 49 s on one H200.", "r²SCAN in our DFT code: both charges' relaxations, the points of both curves, and the searches for lower electronic states (144 atoms): 1,480 s on 32 vCPUs (AMD EPYC 9755).", "r²SCAN relaxation of the perfect supercell, and band edges in the primitive cell, in our DFT code (144 atoms): 20 s on 32 vCPUs (AMD EPYC)."]}